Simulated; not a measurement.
{"material": "amorphous SiO₂/largely crystalline HfO₂ with an oxide layer of 50% Ce and 50% Cs, at 3.6×10¹⁴ cations/cm²", "family": "thinner and thicker dipole layers between amorphous silica and largely crystalline hafnia", "design": {"dopant": "Ce", "codopant": "Cs", "share": 50, "cations": 4}, "added_cations_1e14_per_cm2": {"Ce": 1.81, "Cs": 1.81}, "method": "Learned potentials made this structure. NEP89 quenched the two films, and PET-MAD relaxed them, and then, with every mass set to 25 u, melted the middle of the stack at 5000 K, held it at 3200 K for 4.5 ps, cooled it to 1400 K in 9 ps and then to 100 K, and relaxed it. r²SCAN at 500 eV (PAW, Γ point, dipole correction) then relaxed it for up to 12 steps, towards 0.12 eV/Å. Atoms tagged 0 stayed where the potentials put them, and those tagged 2 moved as one body. The undoped stacks' and crystalline oxides' values were calculated beforehand in the DFT code, with the same PAW files. A threshold shift is the vacuum step of a blank, which is the same stack with a layer of HfO₂, less this stack's. The blank's layer has as many cations as this one. What HSE06 adds to the blank is taken from a blank with eight. No cell was tested for whether bonds still join the silica to the hafnia.", "check_against_measurements": "At this dose the method failed its check. With La, Al and Y, mean shifts from the blank were 0.165 V off, where predicting no shift gives 0.166, though the three came out in the measured order. From the stack with no layer, which wasn't the check's zero, they were 0.05 V off. The measured values were interpolated or scaled from other doses, and the other elements and quantities are unchecked at this one. No measured shift was compared for Ce. No measured shift was compared for Cs.", "limits": "There is no silicon channel, gate metal or fixed charge, and the layer was put at the interface by hand. The potentials have no explicit long-range electrostatics. PET-MAD's energies favour large dipoles more than r²SCAN's do, so it probably exaggerates differences between layers. The slab's free faces can set its gap. The melt's height is fixed by an assumed volume for each oxide, which the added thickness mostly repeats.", "note": "This is one small glass. Its step scatters from glass to glass by 0.6 to 1.2 V, depending on the layer, so only the mean of many is a prediction. A state's shares are as the DFT code divides it among the atoms, and another division would give other shares.", "zero_of_the_shifts": "The blank only adds HfO₂ to HfO₂, which should shift nothing, yet its vacuum step lies 0.21 ± 0.05 V from that of the stack with no layer, for an unknown cause. So the zero of these shifts is unsure by about that much, and those from the blank were mostly more negative than the measured ones.", "threshold_shift_of_all_cells_V": {"mean": -0.886, "standard_error": 0.075, "cells": 119, "mean_from_the_stack_with_no_layer": -0.658}, "left_out_of_the_mean_because": "the gap was under 0.2 eV", "r2SCAN": {"vacuum_step_hafnia_less_silica_eV": -0.645, "slab_gap_eV": 0.039, "highest_filled_state_shares": {"Si": 0.06, "O": 0.94, "Hf": 0.0, "Cs": 0.0, "Ce": 0.0}, "lowest_empty_state_shares": {"Si": 0.0, "O": 0.03, "Hf": 0.0, "Cs": 0.0, "Ce": 0.97}, "threshold_shift_V": 0.146, "largest_force_left_eV_per_angstrom": 0.084, "dopants": {"Ce": {"effective_coordination_number": 4.01, "oxygen_bond_angstrom": 2.171, "share_of_its_oxygens_on_Si": 0.2, "share_of_its_oxygens_on_Hf": 0.9}, "Cs": {"effective_coordination_number": 11.89, "oxygen_bond_angstrom": 3.305, "share_of_its_oxygens_on_Si": 0.73, "share_of_its_oxygens_on_Hf": 0.42}}, "Si_O_Si_bridges": 41, "oxygens_on_one_Si": 14, "O_O_bonds": 0}, "structure_from_the_learned_potentials": {"cell_angstrom": [10.5, 10.5, 29.0], "elements": "Si O O Si Si Si Si O O Si Si O Si O O O O O O Si O O Si O O O O Si O Si O Si O O O O O O Si O O O Si O Si O Si Si O Si O Si Si O O Si O O O O O O O Si O Si O O O O O O O O O O Hf O O O O O O Hf Hf O Hf Hf Hf Hf O Hf O O Hf Hf Hf O O O O O O Hf Hf O O O O O O O Hf O O Hf O O O O O Hf O Hf O O O O O O O Hf O Hf O Hf Hf O O O Hf O Hf Hf O O Cs O Cs Ce O O Ce", "tags": "111001111100101010001101100110101000101010111000011100101001101101110101111211211211111112111211211121221121112122111221211122121221121121112211111111111", "positions_angstrom": [[9.884, 9.738, 13.946], [3.167, 1.898, 9.941], [0.192, 0.306, 14.957], [3.596, 3.694, 6.513], [5.059, 10.08, 8.333], [7.662, 4.557, 11.834], [0.97, 5.677, 15.284], [0.392, 2.903, 13.691], [4.918, 0.423, 14.46], [2.054, 7.411, 11.079], [6.963, 6.134, 8.1], [6.933, 4.547, 8.391], [10.024, 9.331, 10.871], [4.485, 0.013, 5.123], [4.138, 4.181, 10.878], [4.47, 0.942, 7.637], [7.594, 8.358, 17.711], [0.477, 1.61, 7.78], [4.698, 9.013, 7.185], [1.615, 8.083, 6.972], [3.488, 7.884, 10.472], [10.153, 5.76, 9.256], [4.222, 6.594, 6.466], [0.261, 4.283, 11.416], [8.047, 3.695, 10.53], [10.227, 4.294, 7.122], [6.672, 10.283, 8.5], [4.544, 8.93, 11.046], [2.237, 7.422, 12.65], [5.058, 1.201, 6.12], [4.62, 5.897, 12.907], [3.952, 9.093, 5.722], [9.984, 10.397, 9.639], [4.401, 7.62, 5.185], [2.312, 8.982, 5.763], [0.42, 6.954, 6.9], [8.765, 3.728, 16.612], [8.428, 6.353, 7.398], [4.143, 3.058, 9.592], [5.656, 6.439, 7.208], [10.044, 10.092, 12.327], [4.059, 3.789, 8.061], [3.549, 10.352, 13.82], [5.761, 2.592, 9.687], [7.155, 3.236, 9.243], [4.502, 2.638, 5.669], [7.608, 0.792, 7.601], [0.862, 3.185, 7.597], [8.03, 2.126, 8.472], [7.313, 7.537, 10.845], [0.156, 8.379, 14.306], [0.809, 4.899, 10.031], [9.959, 5.845, 7.639], [2.048, 3.235, 6.497], [0.789, 8.352, 10.672], [10.395, 0.1, 8.034], [6.875, 7.107, 9.371], [1.39, 3.783, 9.024], [3.802, 5.15, 5.865], [4.64, 9.994, 9.869], [3.997, 9.558, 12.452], [8.996, 0.065, 7.172], [0.133, 6.63, 16.319], [4.693, 4.372, 12.378], [0.916, 9.347, 7.773], [10.341, 4.195, 12.956], [8.721, 4.183, 12.986], [6.02, 8.347, 11.443], [6.688, 1.162, 6.285], [1.927, 5.962, 10.423], [2.917, 7.122, 7.381], [7.607, 6.173, 11.686], [2.61, 1.138, 13.804], [1.247, 4.267, 16.073], [9.014, 10.13, 19.416], [6.774, 0.274, 23.877], [10.092, 0.35, 17.851], [5.271, 6.646, 17.216], [8.704, 6.051, 22.237], [10.065, 9.039, 16.989], [6.284, 3.972, 12.401], [9.968, 4.01, 21.496], [5.426, 8.175, 14.718], [7.253, 2.609, 17.19], [2.568, 1.54, 18.314], [6.573, 1.92, 19.044], [1.328, 1.96, 15.093], [2.595, 8.751, 18.84], [0.166, 2.374, 20.584], [5.302, 5.851, 22.747], [10.483, 5.587, 18.885], [5.622, 2.288, 20.862], [2.584, 7.587, 17.267], [3.615, 9.442, 22.705], [6.995, 10.279, 18.979], [10.373, 5.945, 20.931], [7.641, 7.629, 21.531], [8.169, 0.706, 17.27], [4.172, 3.462, 13.637], [0.983, 0.768, 19.493], [6.686, 4.852, 23.721], [5.593, 10.174, 17.522], [0.406, 7.552, 22.001], [5.534, 9.893, 22.687], [1.292, 8.622, 15.96], [6.53, 8.549, 20.0], [7.448, 2.717, 21.787], [6.28, 6.148, 20.85], [0.64, 1.971, 17.06], [3.961, 2.465, 19.632], [2.026, 2.514, 21.622], [3.464, 7.795, 20.32], [2.778, 0.586, 21.449], [6.1, 7.921, 22.857], [7.976, 5.913, 18.178], [6.419, 6.876, 18.798], [1.597, 3.328, 19.076], [6.42, 0.306, 21.07], [4.66, 4.138, 21.724], [9.097, 7.501, 20.098], [3.548, 6.582, 23.249], [2.989, 4.132, 20.583], [2.476, 6.332, 15.104], [9.463, 7.345, 18.067], [8.583, 9.308, 22.148], [9.927, 0.842, 21.592], [0.251, 5.482, 13.862], [8.939, 2.438, 23.826], [3.869, 5.193, 19.096], [1.875, 5.677, 21.214], [4.495, 1.328, 22.273], [10.38, 3.89, 17.741], [6.668, 1.755, 15.49], [8.216, 0.966, 22.708], [3.154, 2.17, 16.385], [10.218, 9.313, 20.919], [8.341, 4.093, 22.922], [9.469, 2.578, 18.969], [0.722, 8.378, 19.282], [3.405, 0.032, 19.6], [2.498, 7.71, 22.005], [1.493, 9.641, 21.753], [4.778, 2.388, 15.175], [3.769, 7.354, 13.899], [8.607, 8.495, 10.874], [8.305, 9.719, 14.308], [7.139, 0.883, 11.942], [5.488, 3.701, 16.614], [7.527, 6.03, 15.035], [3.726, 5.335, 17.132], [2.865, 9.179, 14.716], [1.912, 10.203, 17.308], [6.595, 9.718, 15.727]]}, "structure_after_r2SCAN": {"cell_angstrom": [10.5, 10.5, 29.0], "elements": "Si O O Si Si Si Si O O Si Si O Si O O O O O O Si O O Si O O O O Si O Si O Si O O O O O O Si O O O Si O Si O Si Si O Si O Si Si O O Si O O O O O O O Si O Si O O O O O O O O O O Hf O O O O O O Hf Hf O Hf Hf Hf Hf O Hf O O Hf Hf Hf O O O O O O Hf Hf O O O O O O O Hf O O Hf O O O O O Hf O Hf O O O O O O O Hf O Hf O Hf Hf O O O Hf O Hf Hf O O Cs O Cs Ce O O Ce", "tags": "111001111100101010001101100110101000101010111000011100101001101101110101111211211211111112111211211121221121112122111221211122121221121121112211111111111", "positions_angstrom": [[9.834, 9.626, 13.881], [3.172, 1.855, 9.906], [0.16, 0.149, 14.922], [3.596, 3.694, 6.513], [5.059, 10.08, 8.333], [7.639, 4.527, 11.83], [0.936, 5.557, 15.251], [0.31, 2.761, 13.641], [4.856, 0.32, 14.454], [2.078, 7.376, 11.069], [6.963, 6.134, 8.1], [6.933, 4.547, 8.391], [10.059, 9.29, 10.835], [4.485, 0.013, 5.123], [4.116, 4.14, 10.865], [4.47, 0.942, 7.637], [7.477, 8.233, 17.651], [0.477, 1.61, 7.78], [4.698, 9.013, 7.185], [1.615, 8.083, 6.972], [3.546, 7.779, 10.488], [10.146, 5.752, 9.258], [4.222, 6.594, 6.466], [0.226, 4.205, 11.387], [8.031, 3.685, 10.521], [10.227, 4.294, 7.122], [6.672, 10.283, 8.5], [4.567, 8.874, 11.036], [2.219, 7.388, 12.646], [5.058, 1.201, 6.12], [4.581, 5.831, 12.9], [3.952, 9.093, 5.722], [9.986, 10.38, 9.63], [4.401, 7.62, 5.185], [2.312, 8.982, 5.763], [0.42, 6.954, 6.9], [8.679, 3.62, 16.538], [8.428, 6.353, 7.398], [4.128, 3.027, 9.575], [5.656, 6.439, 7.208], [10.064, 10.032, 12.294], [4.059, 3.789, 8.061], [3.495, 10.254, 13.795], [5.753, 2.575, 9.668], [7.141, 3.231, 9.235], [4.502, 2.638, 5.669], [7.608, 0.792, 7.601], [0.862, 3.185, 7.597], [8.03, 2.126, 8.472], [7.338, 7.511, 10.845], [0.072, 8.245, 14.244], [0.786, 4.873, 10.034], [9.959, 5.845, 7.639], [2.048, 3.235, 6.497], [0.85, 8.346, 10.621], [10.395, 0.1, 8.034], [6.867, 7.09, 9.378], [1.39, 3.783, 9.024], [3.802, 5.15, 5.865], [4.621, 9.939, 9.858], [3.974, 9.483, 12.43], [8.996, 0.065, 7.172], [0.076, 6.503, 16.262], [4.663, 4.31, 12.366], [0.916, 9.347, 7.773], [10.307, 4.085, 12.922], [8.688, 4.121, 12.98], [6.063, 8.347, 11.443], [6.688, 1.162, 6.285], [1.908, 5.916, 10.455], [2.917, 7.122, 7.381], [7.609, 6.146, 11.693], [2.552, 1.038, 13.763], [1.182, 4.138, 16.035], [8.897, 10.0, 19.358], [6.633, 0.145, 23.818], [9.985, 0.226, 17.806], [5.132, 6.516, 17.138], [8.563, 5.921, 22.178], [9.946, 8.916, 16.929], [6.26, 3.942, 12.391], [9.827, 3.881, 21.437], [5.396, 8.107, 14.659], [7.182, 2.5, 17.157], [2.454, 1.426, 18.256], [6.467, 1.807, 19.007], [1.252, 1.836, 15.048], [2.452, 8.631, 18.789], [0.03, 2.247, 20.538], [5.161, 5.721, 22.688], [10.348, 5.466, 18.828], [5.482, 2.166, 20.807], [2.469, 7.484, 17.212], [3.474, 9.312, 22.646], [6.88, 10.164, 18.938], [10.23, 5.813, 20.88], [7.5, 7.499, 21.472], [8.068, 0.591, 17.223], [4.146, 3.385, 13.619], [0.869, 0.66, 19.446], [6.546, 4.722, 23.662], [5.501, 10.079, 17.457], [0.266, 7.422, 21.942], [5.393, 9.764, 22.628], [1.186, 8.539, 15.904], [6.405, 8.421, 19.932], [7.307, 2.588, 21.728], [6.149, 6.012, 20.781], [0.538, 1.845, 17.008], [3.824, 2.34, 19.578], [1.885, 2.384, 21.563], [3.317, 7.663, 20.262], [2.638, 0.456, 21.39], [5.959, 7.792, 22.798], [7.84, 5.788, 18.119], [6.282, 6.744, 18.733], [1.479, 3.222, 19.011], [6.279, 0.177, 21.01], [4.519, 4.008, 21.664], [8.963, 7.368, 20.044], [3.407, 6.453, 23.19], [2.851, 4.01, 20.532], [2.456, 6.174, 15.075], [9.343, 7.235, 18.02], [8.442, 9.178, 22.089], [9.786, 0.713, 21.533], [0.271, 5.358, 13.81], [8.798, 2.308, 23.767], [3.784, 5.092, 19.084], [1.734, 5.547, 21.155], [4.354, 1.199, 22.214], [10.278, 3.771, 17.685], [6.608, 1.673, 15.444], [8.075, 0.837, 22.648], [3.068, 2.043, 16.343], [10.079, 9.181, 20.878], [8.2, 3.964, 22.863], [9.351, 2.459, 18.899], [0.575, 8.261, 19.212], [3.279, -0.1, 19.548], [2.357, 7.58, 21.946], [1.352, 9.511, 21.694], [4.718, 2.276, 15.149], [3.723, 7.263, 13.905], [8.659, 8.426, 10.84], [8.254, 9.643, 14.218], [7.136, 0.868, 11.92], [5.385, 3.576, 16.608], [7.5, 5.986, 14.989], [3.612, 5.167, 17.1], [2.808, 9.086, 14.696], [1.787, 10.084, 17.274], [6.548, 9.623, 15.677]]}, "run_times": ["melt and quench of 2 cells with the learned potential PET-MAD, 64 runs (153 atoms): 3,071 to 5,132 s each on 4 vCPUs (AMD EPYC, Intel Xeon).", "r²SCAN relaxation, 125 runs (153 atoms): 310 to 4,930 s each on 16 vCPUs (AMD EPYC, Intel Xeon).", "HSE06 single point, 4 runs (153 atoms): 398 to 984 s each on 16 vCPUs (AMD EPYC, Intel Xeon).", "r²SCAN relaxation, with no result as it passed its time limit: 21,604 s on 16 vCPUs (AMD EPYC)."]}